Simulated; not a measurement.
{"formula": "ScNi3Cu2", "space_group": "P6/mmm", "property": "orbital make-up of the electronic states", "method": {"name": "r²SCAN, with Löwdin's projections of the states", "program": "our DFT code", "known_error": "In our tests on 61 crystals, our DFT code and VASP agreed within 0.05 eV on a centre and 1 point on a share nine times in ten, but another choice of orbitals often changes a share by 10 to 60% of itself, and typically moves a centre by 0.1 eV, or by 0.3 for an early metal's d and 0.7 for a metal's p."}, "notes": ["Our DFT code projects the states on free atoms' orbitals, made orthogonal by Löwdin's method, and our own script averages over energy, so counts and shares are approximate.", "A shell's centre is the mean energy of the middle 80% of its filled states, over all its element's atoms, and its marks are the means around their 10% and 90% points. Its count includes its share of the bonds, so a formally empty shell has one too.", "Energies are from the Fermi level, and states are counted down to −12 eV, or −17 for Sc 3d. A shell may have gaps between its marks, so its centre is a mean and needn't be a level. Weight in a distant band can pull a mark far out, and the centre too.", "Densities of states are of both spins, and are converged to about 5%, except beside narrow peaks and in dips. Those at the Fermi level are averaged over about 0.1 eV, so beside a steep edge they take in its tail.", "The rest of the states lies in shells that aren't named, such as most elements' outer s, or in no orbital, as between the atoms. Most metals' empty p shells aren't projected on, so their neighbours' counts and shares take in part of that weight.", "The d shell of Sc is wide enough to take in part of the neighbours' states, so its weight in the filled states and at the Fermi level can be too high."], "structure": {"cell": {"a": 4.759, "c": 3.939}, "sites": [["Sc", "1a", 0, 0, 0], ["Ni", "3g", 0.5, 0, 0.5], ["Cu", "2c", "1/3", "2/3", 0]], "relaxed_in": "r²SCAN", "starting_structure": "a calculated one from the Alexandria database"}, "values": {"filled_shells": {"Sc 3d": {"electrons_per_atom": 1.8, "centre_eV": -2.62, "lower_mark_eV": -5.1, "upper_mark_eV": -0.7}, "Ni 3d": {"electrons_per_atom": 8.9, "centre_eV": -1.8, "lower_mark_eV": -3.8, "upper_mark_eV": -0.5}, "Cu 3d": {"electrons_per_atom": 9.7, "centre_eV": -3.51, "lower_mark_eV": -4.5, "upper_mark_eV": -1.8}}, "states_at_the_fermi_level_per_eV_per_atom": 0.7, "mean_states_per_eV_per_atom_in_ranges_from_the_fermi_level": {"−1.5 to 0 eV": 1.59, "−0.3 to 0 eV": 0.75, "0 to 0.3 eV": 0.63, "0 to 1.5 eV": 0.68}, "shares_at_the_fermi_level_percent": {"Ni 3d": 62, "Sc 3d": 12, "Cu 3d": 6, "the rest": 20}, "states_at_the_fermi_level_per_eV_per_atom_of_its_element": {"Sc 3d": 0.5, "Ni 3d": 0.87, "Cu 3d": 0.13}}, "ground_state": {"method": "r²SCAN", "program": "our DFT code", "energy_above_hull_meV_per_atom": 77, "magnetic_order": "none"}, "notes_on_the_results": {"notes": ["Within 1.5 eV of the Fermi level the density of states, per eV and atom and averaged over about 0.1 eV, is highest (2.08) at the lower end of that range. Within 1.5 eV of the Fermi level it is lowest (0.46) at the upper end of that range."]}, "run_times": {"this_property": ["Our DFT code, r²SCAN single point with density of states (6 atoms, 9×9×9 k-mesh, 4,352-point k-mesh for the density of states): 52 s on 4 vCPUs (Intel Xeon)."]}}